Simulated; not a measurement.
{"formula": "Cu2MgGeTe4", "space_group": "I-42m", "property": "spin–orbit splittings at the band edges", "method": {"name": "r²SCAN with spin–orbit coupling", "program": "dft", "known_error": "In our tests on 11 semiconductors with no atom heavier than tellurium, r²SCAN's split-off energies were typically 5% under the measured ones (in Carrier and Wei, arXiv:cond-mat/0403409), while its gaps are usually too narrow, and its spin splittings have had only one test against measurement (Sakano et al., arXiv:1205.3005)."}, "notes": ["The bands, and so the gap, were made self-consistent with spin–orbit coupling, with no atom moved.", "Coordinates of k are in the reciprocal axes of the conventional cell.", "The remaining notes are on the crystal's structure and ground state.", "The ground state's two gaps alone don't show whether spin–orbit coupling has inverted the bands.", "r²SCAN+rVV10 puts Cu's and Ag's filled d levels too high, so such a compound's gap is typically 0.6 to 1.1 eV too narrow, and can close.", "With spin–orbit coupling a gap in r²SCAN+rVV10 is usually too narrow, unless the bands are inverted, so it needn't be nearer the real one than the gap without."], "caution": "Some of these results are doubtful; see the notes after them.", "structure": {"cell": {"a": 6.139, "c": 11.889}, "sites": [["Cu", "4d", 0, 0.5, 0.25], ["Mg", "2a", 0, 0, 0], ["Ge", "2b", 0, 0, 0.5], ["Te", "8i", 0.2381, 0.2381, 0.3637]], "relaxed_in": "r²SCAN+rVV10", "starting_structure": "a calculated one from the Alexandria database"}, "values": {"r²SCAN_gap_without_the_coupling_eV": 0.37, "r²SCAN_gap_with_the_coupling_eV": 0.22, "valence_top_at": "near k = (0.01, 0, 0)", "conduction_bottom_at": "near k = (0.51, 0.49, 0)", "valence_split_off_energy_eV": 0.51, "valence_spin_splitting_meV": 2, "valence_spin_splitting_coefficient_α_eV_Å": 0.19, "conduction_spin_splitting_meV": 13, "conduction_spin_splitting_coefficient_α_eV_Å": 0.45}, "ground_state": {"method": "r²SCAN+rVV10", "program": "dft", "energy_above_hull_meV_per_atom": 31, "magnetic_order": "none"}, "notes_on_the_results": {"notes": ["In so narrow a gap the coupling may have inverted the bands, which this calculation doesn't check.", "r²SCAN's gap with the coupling, 0.22 eV, is well under HSE06's with spin–orbit coupling, 0.67, which can make the spin splittings many times too large.", "Without the coupling, the valence edge at Γ has three levels within 13 meV. With it, the second pair of levels there lies 16 meV lower than the first, and the third 513 meV lower. That fits one threefold level which the crystal field has split, with a split-off energy of 505 meV, though the levels' orbitals weren't examined.", "Without the coupling, the conduction edge isn't a threefold level that lies clear of the other bands, so it gets no split-off energy.", "Spins at the valence edge: the band's two branches lie 2.2 meV apart. The edge lies 0.005 Å⁻¹ from Γ, where time reversal makes them meet, and under 1 meV higher than the band there. Near Γ they part by 2αk, with a linear coefficient α of 0.19 eV Å across [0 0 1] and next to nothing along it. The spins turn the opposite way to k as k goes round the point, in Dresselhaus's pattern. Their component along any one axis makes up at most 50% of their squared length, with each direction of k weighted by its splitting squared. By the same measure, Rashba's pattern makes up 0%.", "Spins at the conduction edge: the band's two branches lie 13 meV apart. The edge lies 0.015 Å⁻¹ from the zone-boundary point k = (0.5, 0.5, 0), where time reversal makes them meet, and 3.4 meV lower than the band there. Near that point they part by 2αk, with a linear coefficient α of 0.45 eV Å along [1 −1 0], 0.24 along [1 1 0], and next to nothing at right angles to both. The spins circle round the point at right angles to k, in Rashba's pattern. Their component along any one axis makes up at most 79% of their squared length, with each direction of k weighted by its splitting squared. By the same measure, Rashba's pattern makes up 90%. The points that are equivalent to it, or nearly, have other axes, and over them all the share is 50%."]}, "run_times": {"this_property": ["r²SCAN single point, 2 runs (8 atoms): 9 s (75 k-points) and 18 s (200 k-points) on 4 vCPUs (AMD EPYC).", "r²SCAN single point with band energies, 2 runs (8 atoms, 5×5×5 k-mesh): 14 s (bands at 7 k-points) and 34 s (bands at 70 k-points) on 4 vCPUs (AMD EPYC).", "r²SCAN+SOC single point with band energies (8 atoms, 75 k-points, with a search for the band edges over many further k-points): 85 s on 16 vCPUs (AMD EPYC).", "Together these used 28 vCPU-minutes."]}}